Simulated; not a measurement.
{"fragment": "SiH3SiH2SiH2", "formula": "Si3H7", "covered_by": "O*, 15 in the cell, or 12.1 a nm²", "face": "tetragonal MoSi₂(112)", "about": "Part of a network of reactions for the thermal atomic layer deposition of MoSi2 on itself. The slab was cut from the crystal at rev-vdW-DF2's lattice (a = 3.215, c = 7.867 Å), and is 8.3 Å thick, with its lowest 57% of atoms held and Si outermost. In rev-vdW-DF2 it had the lowest surface energy of 19 endings of 9 low-index faces that aren't polar, each in its smallest cell, at chemical potentials midway between those of the film's equilibria with its two neighbouring solids. In rev-vdW-DF2's tests of this slab with Cl, CO and an adatom, a finer k-mesh than the energies' moved an energy of adsorption by up to 0.02 eV (1.8%), a wider cell (where the site was the same) by 0.03 eV (2.3%), and more held layers by 0.09 eV (7.4%), where the percentages are of those energies' mean size. Its outer atoms shift off their symmetric places, in patterns that lie within 0.02 eV a cell of one another. The film is taken to be this form of the crystal, though it may grow in another, or be amorphous.", "method": "Plane-wave PAW DFT in our DFT code. rev-vdW-DF2 made the structures and vibrations, from starts that learned potentials proposed, and r²SCAN+rVV10, optB88-vdW and RPBE are single points on those structures. optB88-vdW is close kin to rev-vdW-DF2, so their agreement shows little. RPBE has no dispersion, so it binds large fragments too weakly, to the slab and to each other. A star marks what is adsorbed. Energies are electronic, with no zero-point energy unless they say so. PET-MAD ran with D3 dispersion. The slab is Mo24Si60, with its lowest 48 atoms held, in a cell of 1.24 nm² by 27.5 Å, with a dipole correction. Its k-mesh is 2×2 shifted for structures and 3×3 for energies, which are extrapolated from a Gaussian smearing of 0.2 eV. Each energy had a search for lower electronic states. rev-vdW-DF2's also tested for a magnet, and the other methods have spin only where it found one. In a bond or a structure the slab's atoms are marked (s) and the layer's (l), and z is from the slab's highest atom under the layer alone. Atoms count as bonded within 1.22 times the sum of their covalent radii plus 0.1 Å, and hollows of different stacking aren't told apart. Wavenumbers are with the slab held still, so by the reduced mass the stretch of a bond to one of its atoms is too low, by up to about half where that atom is much the lighter. The layer is held still too, so the stretch of a heavy atom's bond to one of its light atoms can be several times too low. The layer's copies are spectators, and whatever the equation names is added to them. Every structure has that same count, which stay whole on the slab but are arranged anew, and its energy is taken against the layer alone, as its own search arranged it, which needn't be the lowest way. What is added can squeeze the spectators into the rest of a small cell, which can cost more than on a wide face at this coverage. Only a metal atom that is added, bare or in a complex, may bond to spectators, and not if one of its ligands is their like. Any other bond to one counts as another species, and so as another step. Whether such a layer would form, or last at a process's temperature, isn't tested here.", "the_layer_alone_in_rev-vdW-DF2": {"copies_by_their_bonds": {"O to 2 Si": 9, "O to 1 Mo and 2 Si": 6}, "it_rebuilds_the_face": "It moves atoms of the slab by up to about 1.5 Å."}, "known_errors": ["Against 9 binding energies of H, O and small molecules on Ru, Rh and Ir, derived from measurements, the mean absolute error was 0.33 eV (29% of the mean size) in rev-vdW-DF2, 0.49 (43%) in r²SCAN+rVV10, 0.33 (29%) in optB88-vdW and 0.29 (25%) in RPBE. In rev-vdW-DF2, all of them were too strong. RPBE's error is mostly that of NH₃ and two alkanes, which it binds too weakly or not at all. In rev-vdW-DF2, 7 differences between them of over 0.2 eV (0.61 on average) were 25% off, and 100% had the right sign. So rev-vdW-DF2 missed our pass mark (0.2 eV and 25%, with differences under 50% off and 85% right in sign). Trends between faces are barely tested. No measured case had a halogen, a precursor or a large ligand, or was on Mo or a compound.", "That check is of clean faces. Among spectators only two values were checked, water's binding among O on Ru and CO's barrier to burning among O on Rh (with 0.44 of a layer, against the measured 0.5), and the mean absolute error was 0.18 eV (20% of the mean size) in rev-vdW-DF2, 0.33 (37%) in r²SCAN+rVV10, 0.18 (21%) in optB88-vdW and 0.27 (30%) in RPBE. These are too few for a pass.", "A lower arrangement may exist. A fragment that is no step's reactant has seldom had such a start.", "Of 161 random states and tops on covered faces, a search twice as long from another seed found one lower by over 0.1 eV for 29 (18%), by 1.12 eV at most, and only a higher one for 25. It found one for 1 of the 2 that had none.", "In 14 random cases with no spin in the narrower cells, VASP's r²SCAN+rVV10 gave the saddles' heights over their two ends within 0.008 eV of this program's on average (1.0% of their mean size), and 0.04 eV at worst."], "search": "The learned potential PET-MAD relaxed 68 starts, and then 32 changes to the lowest. Some were set aside, as it bonded to a spectator (13 starts); one of the slab's atoms left its site (7 starts); it broke up (3 starts). Another learned potential relaxed the lowest again. DFT relaxed 3 of the proposed structures.", "reaction": "3 SiH4(g) → SiH3SiH2SiH2* + 2.5 H2(g)", "its_energy_eV": {"covered": {"rev-vdW-DF2": -0.48, "r²SCAN+rVV10": -0.39, "optB88-vdW": -0.62, "RPBE": 0.56, "range": "1.18 eV, 230% of their mean size (0.23 eV without RPBE)", "signs": "differ, but only by RPBE's"}, "clean": {"rev-vdW-DF2": -1.02, "r²SCAN+rVV10": -1.05, "optB88-vdW": -1.06, "RPBE": -0.19}}, "rise_from_the_clean_face_eV": {"rev-vdW-DF2": 0.54, "r²SCAN+rVV10": 0.65, "optB88-vdW": 0.44, "RPBE": 0.75, "range": "0.31 eV, 52% of their mean size (0.21 eV without RPBE)", "signs": "agree"}, "in_rev-vdW-DF2": {"bonded": "Si to 1 Si; H to 1 Si", "bonded_on_the_clean_face": "Si to 1 Si", "bonds_to_the_slab_Å": {"Si1–Si(s)": [2.38], "H5–Si(s)": [1.83]}, "own_bonds_Å": {"Si1–H2": 1.5, "Si1–H3": 1.5, "Si1–Si4": 2.34, "Si4–H5": 1.56, "Si4–H6": 1.49, "Si4–Si7": 2.35, "Si7–H8": 1.5, "Si7–H9": 1.49, "Si7–H10": 1.49}, "bader_charge_e": 0.06, "bader_charges_e": {"Si1": 1.37, "Si4": 0.94, "Si7": 2.15}, "work_function_eV": {"the_layer_alone": 5.82, "with_it": 5.27}, "wavenumbers_cm-1": "44 60 72 105 119 165 185 274 365 380 446 462 488 493 580 604 679 715 841 878 906 918 947 1812 2121 2140 2146 2152 2178 2193", "to_the_nearest_spectators_Å": ["H5–O(l) 2.42", "H9–O(l) 2.86", "H10–O(l) 3.19"], "structure_Å": "Si1 0.00 0.00 2.09; H2 -0.66 -0.98 3.01; H3 1.49 -0.15 2.17; Si4 -0.54 2.20 2.66; H5 -0.70 2.80 1.22; H6 -1.93 2.35 3.19; Si7 1.08 3.49 3.77; H8 0.83 3.27 5.23; H9 0.93 4.93 3.44; H10 2.44 2.99 3.43; Si(s) -0.62 -0.29 -0.20; Si(s) 0.29 3.18 -0.27; O(l) -0.58 4.61 -0.38; O(l) 1.15 6.34 0.96; O(l) 4.43 3.10 0.94"}, "notes_on_the_results": {"doubts": ["SiH3SiH2SiH2*, with the layer, moves an atom of the slab by about 1.46 Å, so it doesn't simply lie on the face as that was cut."]}, "run_times": ["a search for a fragment's layers with the learned potential PET-MAD (105 atoms): 2,355 s on 16 vCPUs (AMD EPYC).", "anneals by molecular dynamics, and relaxations with a learned potential, and not DFT (99 atoms): 109 s on one shared H100.", "relaxations with a learned potential, and not DFT, 2 runs (99 to 109 atoms): 1 s each on one shared H100.", "rev-vdW-DF2 relaxation of a slab in our DFT code, 8 runs (99 to 109 atoms): 56 to 125 s each on 16 vCPUs (AMD EPYC).", "rev-vdW-DF2 single point on a slab in our DFT code, with a search for lower electronic states, 4 runs (99 to 109 atoms): 34 to 409 s each on 16 vCPUs (AMD EPYC).", "a search for a fragment's poses with the learned potential PET-MAD (94 atoms): 526 s on 16 vCPUs (AMD EPYC).", "a search for a fragment's poses among spectators with the learned potential PET-MAD (109 atoms): 819 s on 16 vCPUs (Intel Xeon).", "r²SCAN+rVV10 single point on a slab in our DFT code, with a search for lower electronic states, 2 runs (99 to 109 atoms): 184 to 305 s each on 16 vCPUs (AMD EPYC, Intel Xeon).", "optB88-vdW single point on a slab in our DFT code, with a search for lower electronic states, 2 runs (99 to 109 atoms): 73 to 148 s each on 16 vCPUs (AMD EPYC, Intel Xeon).", "RPBE single point on a slab in our DFT code, with a search for lower electronic states, 2 runs (99 to 109 atoms): 50 to 123 s each on 16 vCPUs (AMD EPYC, Intel Xeon).", "rev-vdW-DF2 force constants of an adsorbate by finite differences in our DFT code, 2 runs (109 atoms): 878 to 1,314 s each on 16 vCPUs (Intel Xeon)."]}